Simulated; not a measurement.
{"formula": "Ba2RhZrO6", "space_group": "Fm-3m", "property": "optical response and colour of a metal", "method": {"name": "r²SCAN", "program": "dft", "known_error": "In our tests on 21 metals, its reflectance near 633 nm missed the measured one by 4 percentage points in the median, but by 19 to 28 in copper, TiN and AuAl₂, and in an earlier test by 38 in VN."}, "notes": ["The spectrum is that of independent particles, without local fields or spin–orbit coupling. The free electrons' damping isn't calculated, but taken as 0.1 eV. The transitions between bands are smeared by 0.1 eV, and their lifetimes, which would smooth peaks and dips, are left out.", "A reflectance is a flat surface's at normal incidence, and the colour is that of its mirror reflection in daylight. They and ε are means over polarisations. The film is free-standing and has that mean ε, and the sunlight is AM1.5G. The sphere is far smaller than the wavelength, and a value for a range is a mean over photon energy.", "These are the figures of the magnetic order that is given, and can change much with that order. The plasma energy and colour can be far off if the moments are false.", "The lowest plasmon is taken as the first energy at which ε₁ rises through zero with an ε₂ under 2, or under 5 if that zero is sharp. The strongest peak of energy loss can lie far higher.", "The remaining notes are on the crystal's structure and ground state.", "Without a U, r²SCAN can turn an insulating oxide or halide with moments into a metal.", "r²SCAN can give a metal moments that are too large, or that the real one lacks, and can choose the wrong order."], "caution": "The crystal's structure or ground state is in some doubt; see the notes after the results.", "values": {"unscreened_plasma_energy_of_free_electrons_eV": 1.78, "lowest_plasmon_eV": 0.83, "interband_onset_eV": null, "width_of_clear_window_above_plasmon_eV": 1.03, "reflectance_percent": {"450 nm": 17, "550 nm": 15, "633 nm": 18, "650 nm": 18}, "permittivity_at_633_nm": {"ε1": 5.7, "ε2": 1.4}, "interband_ε2": {"0.5 eV": 0.95, "0.75 eV": 0.19, "1 eV": 0.05, "1.25 eV": 0.04, "1.5 eV": 0.15, "2 eV": 1.4, "3 eV": 0.81, "5 eV": 7.7}, "colour_CIELAB": {"L*": 47, "a*": 5, "b*": -1, "C*": 5}, "sunlight_absorbed_by_an_opaque_piece_percent": 81, "daylight_through_a_10_nm_film_percent": 82, "absorption_of_a_small_sphere_in_water_um2_per_um3": {"400 to 700 nm": 3.2, "700 to 1350 nm": 0.87}, "mean_interband_ε2_from_800_to_2500_nm": 0.17}, "structure": {"cell": {"a": 8.185}, "sites": [["Ba", "8c", 0.25, 0.25, 0.25], ["Rh", "4a", 0, 0, 0], ["Zr", "4b", 0.5, 0.5, 0.5], ["O", "24e", 0.2452, 0, 0]], "relaxed_in": "r²SCAN", "starting_structure": "a calculated one from the Alexandria database"}, "ground_state": {"method": "r²SCAN", "program": "dft", "energy_above_hull_meV_per_atom": 16, "magnetic_order": "ferromagnetic"}, "notes_on_the_results": {"notes": ["With the transitions between bands, the lowest plasmon lies at 0.83 eV, where the mean ε₁ rises through zero and ε₂, with the free electrons' part, is 0.66.", "Up to 8 eV, the mean ε₂ of the transitions between bands has local peaks of 1.8 at 2.1 eV, 8.0 at 5.0 eV and 6.7 at 6.6 eV. It is already over 1 at 0.3 eV, the lowest energy that is looked at, so no onset is given. But it falls under 1 higher up. Counting only energies below 5 eV, it stays there longest from 0.50 eV, and that stretch ends at 1.86 eV. It stays under 1 from the plasmon up to 1.86 eV, which is a clear window of 1.03 eV.", "Between 0.5 and 5 eV, a small sphere of it in water absorbs with its most prominent peak at 0.67 eV, where its cross-section for each volume is 52 μm² per μm³ and ε is −3.3 + 1.3i. The sphere's plasmon needs ε₁ near −3.5 and a small ε₂.", "The remaining notes are on the crystal's structure and ground state.", "The Rh ions lie on a symmetry axis and, by a rough count from the net moment, may have their d level partly filled. Uniform strains that split it led to no clearly lower state, but no run started from a Jahn–Teller distortion that alternates from ion to ion. So r²SCAN could have missed a gap that needs such a distortion, or an order of the orbitals or charges.", "The ground state leaves out spin–orbit coupling, which is strong on Rh, and can change or remove the moments, and with them the order and any gap."]}, "run_times": {"this_property": ["r²SCAN single point with independent-particle optics (10 atoms, 1,024 k-points, 106 bands, k·p interpolation between the k-points, spin-polarised): 1.7 min on 4 vCPUs (AMD EPYC)."]}}